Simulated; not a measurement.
{"formula": "Ru5Al6Ge", "space_group": "Immm", "property": "plasma frequency and Fermi velocity", "method": {"name": "r²SCAN", "program": "The DFT code and BoltzTraP2 26.3.1", "known_error": "In our tests on 28 metals, its plasma frequencies missed the measured ones by 13% in the median and were mostly too high, most of all in the magnets Fe and FeSn, at 1.7 and 2.6 times the measured."}, "notes": ["BoltzTraP2 interpolated the bands from 560 irreducible k-points. The sums over the Fermi surface are at 300 K, without spin–orbit coupling. The plasma frequency is Drude's, unscreened. All electrons are taken to have one mean free path λ, which isn't calculated. Correlations that make electrons heavier are left out."], "values": {"plasma_frequency_eV": 3.84, "rms_fermi_velocity_1e5_m_per_s": 6.48, "resistivity_times_mean_free_path_1e-16_ohm_m2": 22.6, "lowest_plasma_frequency_eV": 3.51, "highest_plasma_frequency_eV": 4.05, "resistivity_times_mean_free_path_along_best_axis_1e-16_ohm_m2": 20.2, "resistivity_times_mean_free_path_along_worst_axis_1e-16_ohm_m2": 27.9}, "structure": {"cell": {"a": 4.215, "b": 6.208, "c": 12.403}, "sites": [["Ru", "2a", 0, 0, 0], ["Ru", "4i", 0, 0, 0.3517], ["Ru", "4j", 0.5, 0, 0.1719], ["Al", "4h", 0, 0.2848, 0.5], ["Al", "8l", 0, 0.232, 0.1744], ["Ge", "2d", 0.5, 0, 0.5]], "relaxed_in": "r²SCAN", "starting_structure": "a calculated one from the Alexandria database"}, "ground_state": {"method": "r²SCAN", "program": "dft", "energy_above_hull_meV_per_atom": 62, "magnetic_order": "none"}, "notes_on_the_results": {"notes": ["The plasma frequency is 4.05 eV along a, 3.95 along b and 3.51 along c, with a root mean square of 3.84. On their own k-mesh, these sums have 0.18 states per eV and atom at the Fermi level.", "The resistivity times λ is 20.2 × 10⁻¹⁶ Ω m² along b, 21.0 along a and 27.9 along c, with a harmonic mean of 22.6."]}, "run_times": {"this_property": ["r²SCAN single point with band energies, 5 runs (12 atoms, 320 k-points): from 9 s (bands at 93 k-points) to 19 s (bands at 560 k-points) on 16 vCPUs (AMD EPYC), summing to 64 s.", "BoltzTraP2, band interpolation and Boltzmann transport, 3 runs (12 atoms, 4 bands): from 6 s (93 irreducible k-points) to 7 s (560 irreducible k-points) on 4 vCPUs (AMD EPYC), summing to 19 s.", "Together these used 18 vCPU-minutes."]}}